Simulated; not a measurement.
{"formula": "Hf2GaAs3", "space_group": "P-4m2", "property": "optical response and colour of a metal", "method": {"name": "r²SCAN", "program": "dft", "known_error": "In our tests on 21 metals, its reflectance near 633 nm missed the measured one by 4 percentage points in the median, but by 19 to 28 in copper, TiN and AuAl₂, and in an earlier test by 38 in VN."}, "notes": ["The spectrum is that of independent particles, without local fields or spin–orbit coupling. The free electrons' damping isn't calculated, but taken as 0.1 eV. The transitions between bands are smeared by 0.1 eV, and their lifetimes, which would smooth peaks and dips, are left out.", "A reflectance is a flat surface's at normal incidence, and the colour is that of its mirror reflection in daylight. They and ε are means over polarisations. The film is free-standing and has that mean ε, and the sunlight is AM1.5G. The sphere is far smaller than the wavelength, and a value for a range is a mean over photon energy. The dip is the lowest clear local minimum from 390 to 750 nm, and its place is only rough.", "The lowest plasmon is taken as the first energy at which ε₁ rises through zero with an ε₂ under 2, or under 5 if that zero is sharp. The strongest peak of energy loss can lie far higher. Over 8 eV ε₁ often grazes zero, so the plasmon can be many eV wide, and another zero could have counted. Its energy hasn't been tested against measurement."], "values": {"unscreened_plasma_energy_of_free_electrons_eV": 4.31, "least_unscreened_plasma_energy_over_polarisations_eV": 2.41, "polarisation_of_plasmon_and_onset": "across c", "lowest_plasmon_eV": 19.06, "interband_onset_eV": null, "reflectance_percent": {"450 nm": 46, "550 nm": 40, "633 nm": 42, "650 nm": 42}, "permittivity_at_633_nm": {"ε1": 7.0, "ε2": 12}, "dip_in_reflectance": {"wavelength_nm": 570, "reflectance_percent": 40}, "interband_ε2": {"0.5 eV": 38, "0.75 eV": 41, "1 eV": 21, "1.25 eV": 14, "1.5 eV": 11, "2 eV": 12, "3 eV": 17, "5 eV": 15}, "colour_CIELAB": {"L*": 70, "a*": 2, "b*": -5, "C*": 6}, "sunlight_absorbed_by_an_opaque_piece_percent": 49, "daylight_through_a_10_nm_film_percent": 34, "width_of_hyperbolic_range_eV": 0.0, "absorption_of_a_small_sphere_in_water_um2_per_um3": {"400 to 700 nm": 10, "700 to 1350 nm": 7.7}, "mean_interband_ε2_from_800_to_2500_nm": 24}, "structure": {"cell": {"a": 3.674, "c": 8.227}, "sites": [["Hf", "2g", 0, 0.5, 0.2725], ["Ga", "1a", 0, 0, 0], ["As", "1b", 0.5, 0.5, 0], ["As", "2g", 0, 0.5, 0.6195]], "relaxed_in": "r²SCAN", "starting_structure": "a calculated one from the Alexandria database"}, "ground_state": {"method": "r²SCAN", "program": "dft", "energy_above_hull_meV_per_atom": 114, "magnetic_order": "none"}, "notes_on_the_results": {"notes": ["The free electrons' plasma energy is 4.31 eV (5.0 across c and 2.4 along c). The plasmon is given for light polarised across c, where the crystal conducts best. That polarisation's ε₁ first rises through zero at 1.54 eV, but with an ε₂ of 11 that is too damped to count as a plasmon. The lowest zero that is sharp, or has little loss, is the plasmon at 19.06 eV.", "Up to 8 eV, the mean ε₂ of the transitions between bands has a local peak of 20 at 3.8 eV. For light polarised across c, the ε₂ of the transitions between bands is already over 1 at 0.3 eV, the lowest energy that is looked at, so no onset is given. A clear window, in which it stays under 1 just above the plasmon, is looked for only where the plasmon lies under 5 eV.", "At 633 nm, depending on the polarisation, it reflects 44% across c and 37% along c, a contrast of 7 points.", "Between 0.5 and 5 eV, a small sphere of it in water absorbs with its most prominent peak at 1.49 eV, where its cross-section for each volume is 11 μm² per μm³ and ε is −1.7 + 11i for the polarisation that absorbs most. By 5 eV that cross-section has risen further, to 35. The sphere's plasmon needs ε₁ near −3.5 and a small ε₂.", "From 3.85 eV to 5.09 eV, ε₁ is negative for one polarisation and positive for another, and that is the widest of several such stretches. But to count as hyperbolic it has to be larger in size than ε₂ in both, and no such range is 0.05 eV wide. Within that stretch it comes nearest at 4.47 eV, where ε is 1.7 + 14i across c and −2.0 + 16i along c."]}, "run_times": {"this_property": ["r²SCAN single point with independent-particle optics (6 atoms, 576 k-points, 99 bands, k·p interpolation between the k-points): 69 s on 4 vCPUs (AMD EPYC)."]}}